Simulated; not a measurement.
{"formula": "MgCdTeSe", "space_group": "R3m", "property": "point defect", "of": {"defect": "Mg vacancy"}, "method": {"name": "HSE06 supercell at one k-point, with the atoms held where r²SCAN+rVV10 left them after a search in PBEsol, and corrected for its size", "program": "VASP 6.6.1, with our DFT code for the band gap and the permittivities, and pydefect 0.10.1 for the correction", "known_error": "This sort of defect wasn't checked systematically, but donors' levels deeper than 0.1 eV were 0.3 eV from measured ones on average, and anion vacancies' 0.5 eV; it binds localised holes less deeply than our study in r²SCAN, by up to 2 eV in the widest gaps."}, "notes": ["Charges from +2 to −2 were calculated, in a supercell of 48 atoms whose images lie 11.7 Å apart. There, at one mean-value k-point, away from Γ, VASP relaxed 23 defect structures with PBEsol, and then, with r²SCAN+rVV10, the best at each charge that the defect held. A relaxation stops, often at its first step in the second functional, once it is predicted to gain under 4 meV more in the first or 8 meV in the second, and that gain is counted. One that runs out of steps may have up to 50 meV left. The size correction (after Kumagai and Oba) uses a static permittivity of 8.5.", "At a charge of 0 or above, the vacancy's holes can bond the anions around it in many ways. So further starting structures brought those anions together, or moved one towards the empty site. The most promising new structures, if any, were also relaxed in r²SCAN+rVV10, and count where it finds them clearly lower. A still lower one isn't ruled out.", "The remaining notes are on the crystal's structure and ground state.", "The gap in r²SCAN+rVV10 is typically 20 to 30% too narrow, by our tests.", "With spin–orbit coupling a gap in r²SCAN+rVV10 is usually too narrow, so it needn't be nearer the real one than the gap without."], "caution": "Some of these results are doubtful; see the notes after them.", "structure": {"cell": {"a": 4.409, "c": 21.656}, "sites": [["Mg", "3a", 0, 0, 0], ["Cd", "3a", 0, 0, 0.4864], ["Te", "3a", 0, 0, 0.8709], ["Se", "3a", 0, 0, 0.364]], "relaxed_in": "r²SCAN+rVV10", "starting_structure": "a calculated one from the Alexandria database"}, "values": {"host_band_gap_eV": 1.83, "stable_charges": null, "transition_levels": [{"charges": "+2/-2", "above_valence_band_eV": null, "below_conduction_band_eV": null}]}, "ground_state": {"method": "r²SCAN+rVV10", "program": "our DFT code", "energy_above_hull_meV_per_atom": 72, "magnetic_order": "none"}, "notes_on_the_results": {"notes": ["VASP then ran HSE06 on three of the defect's structures and on the perfect cell, with the atoms held. Those are the states that were stable in r²SCAN or might become so, and the hybrid hasn't tested any other charge. The valence-band top is the perfect cell's highest level, moved by r²SCAN's step from its k-point to the true top, and the gap of 1.8 eV is HSE06's by our DFT code. These values leave out spin–orbit coupling, which narrows the ground state's gap by 0.26 eV.", "As the Fermi level rises through the gap, the defect's charge seems to go from +2 to −2. (+2/−2) isn't settled: at a charge of 0, a further hole may well be held like the one before it, but this method can't show by how much. The charge of +2 may not be stable at all, since the state at a charge of −1 may lie lower.", "Counting from the valence-band top, the study from r²SCAN+rVV10's energies, in the same gap, has (0/−1) not settled; (−1/−2) at 0.58 eV. That study's energy at a charge of −1 isn't plain r²SCAN's, whose self-interaction tends to spread a carrier. The trapped hole's energy is taken from its orbital, as calculated in the same structure without that carrier.", "At a charge of −2, its 3 nearest Se (at first 2.63 Å away) move about 0.05 Å outwards, and its nearest Te (at first 2.80 Å away) moves about 0.3 Å inwards. At a charge of +2, one Te atom nearby moves 3.3 Å, into the empty site, and then has 3 Se at 2.79 to 2.83 Å.", "With self-interaction taken out, the study in r²SCAN traps a hole 0.58 eV from the valence-band top, at a charge of −1. Methods can differ by half an eV or more on such a carrier, even on one structure.", "These further numbers aren't settled. A state at a charge of −1 isn't counted, since a carrier is bound less than in r²SCAN with its self-interaction taken out. If it is counted, then by HSE06's own states, at +2, −1 and −2, the metastable (−1/−2) lies 0.24 eV above the valence-band top, and (+2/−2) lies 0.25 eV above the valence-band top. The energy of so spread a hole depends on the cell. At its one k-point, the perfect crystal's highest filled level lies 0.23 eV below the valence-band top, and the hole gains up to 0.09 eV by exchange with itself.", "At a charge of +2 it has in effect become Te on Mg's site beside a vacancy of Te. No barrier to that change was calculated, so a plain vacancy may persist, with other levels. Only the nearest neighbours are listed, so longer bonds may be left out."]}, "run_times": {"this_property": ["Our DFT code, r²SCAN single point, 2 runs (4 atoms): 7 s (108 k-points) and 10 s (338 k-points) on 4 vCPUs (AMD EPYC).", "Our DFT code, r²SCAN single point with band energies, 2 runs (4 atoms, 108 k-points): 6 s (bands at 3 k-points) and 11 s (bands at 68 k-points) on 4 vCPUs (AMD EPYC).", "Our DFT code, HSE06 single point (4 atoms, 108 k-points): 18 s on 16 vCPUs (AMD EPYC).", "Our DFT code, r²SCAN single point with band energies (4 atoms, 196 k-points, bands at 4 k-points): 11 s on 4 vCPUs (Intel Xeon Platinum 8124M).", "Our DFT code, r²SCAN DFPT Γ-point phonons, permittivity and Born charges with their ground state (4 atoms, 108 k-points, 256-point k-mesh for the density and further k-points of its own for the field's response): 78 s on 4 vCPUs (Intel Xeon 6975P-C).", "pydefect, finite-size charge corrections, 28 runs: 2 to 4 s each on 4 vCPUs, summing to 71 s.", "Its runs, timed or not, include those on the perfect crystal, and the semilocal search for the defect's structures."]}}